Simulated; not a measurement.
{"formula": "InBr", "space_group": "Cmcm", "property": "relaxed structure and ground state", "method": {"name": "r²SCAN+D4", "program": "dft", "in_general": "The crystal is relaxed with density functional theory in a plane-wave PAW code, using r²SCAN+D4, with spin. That is r²SCAN, a meta-GGA functional, with the D4 correction for dispersion forces. DFT starts from a learned potential's guess (PET-MAD or PET-OMat) where that lies near the starting structure, and from the starting structure too where the guess goes far. A few collinear magnetic orders are tried wherever a moment survives, and the relaxation keeps the starting symmetry unless such an order lowers it. All this is at 0 K, for perfectly ordered crystals, without zero-point energy, spin–orbit coupling or a Hubbard U. D4 adds an attraction between pairs of atoms, whose strength goes by their elements, their numbers of neighbours and their estimated charges, and a term for triples. For many elements the pairs' strength can change abruptly with the number of neighbours, which put steps of up to 40 meV per atom in the energies of their measured crystals as we scaled the cells. Such steps turned up with Be, Na, Mg, K, Ca, Cr, Mn, Fe, Co, Ni, Rb, Sr, Tc, Ru, Pd, In, Sn, Cs, Ba, Eu, Re, Os, Tl and Pb, though seldom with some of them. Smaller ones, of up to about 7 meV per atom, also turned up with some of the other elements, most often Mo and W."}, "notes": ["The dispersion term of r²SCAN+D4 can change abruptly with an atom's number of neighbours. As we scaled measured crystals' cells, this put steps of up to 8 meV per atom in the energies of some with In. We didn't check this crystal or its elements' references for such a step. One could make its cell and energy wrong."], "values": {"volume_Å3_per_atom": 31.71, "density_g_per_cm3": 5.1, "formation_energy_eV_per_atom": -0.755, "band_gap_eV": 1.13, "least_direct_gap_eV": 1.53, "magnetic_order": "none"}, "structure": {"cell": {"a": 4.548, "b": 12.289, "c": 4.539}, "sites": [["In", "4c", 0, 0.1054, 0.25], ["Br", "4c", 0, 0.3481, 0.25]], "relaxed_in": "r²SCAN+D4", "starting_structure": "a measured one from the Crystallography Open Database", "before_relaxation": {"space_group": "Cmcm", "cell": {"a": 4.46, "b": 12.39, "c": 4.73}, "sites": [["In", "4c", 0, 0.114, 0.25], ["Br", "4c", 0, 0.34, 0.25]]}}, "measured": ["Measured at an unlisted temperature: a = 4.460 Å, b = 12.390 Å and c = 4.730 Å (Wyckoff, Crystal Structures, volume 1, 1963; COD 9008982). The relaxed volume is 2.9% smaller. In the measured cell, the relaxed fractional coordinates put every atom within 0.11 Å of its measured place."], "notes_on_the_results": {"notes": ["Relaxed InBr: space group Cmcm, 4 atoms in the primitive cell, 31.71 Å³ per atom, 5.10 g/cm³", "Neighbours: In has 5 Br (1 at 2.98 and 4 at 3.26 Å) and 2 In at 3.44 Å [2 more Br at 3.90 Å]. Br has 5 In (1 at 2.98 and 4 at 3.26 Å).", "The strongest bonds, judged by their lengths, form layers, and the shortest contact between those is In–In at 3.44 Å.", "Formation energy: −0.755 eV per atom, from fcc In (space group Fm-3m, not its usual form) and solid Br₂ (space group Cmce).", "Magnetism: no moments survive from a start with parallel spins.", "Band gap (r²SCAN+D4): 1.13 eV, indirect, from a point near k = (0.53, 0.08, 0) to a point near k = (0, 1, 0.33). The least direct gap is 1.53 eV, at a point near k = (0, 0.99, 0.33). Here k is in the reciprocal axes of the conventional cell."]}, "run_times": {"this_calculation": ["r²SCAN+D4 single point (4 atoms, 64 k-points, spin-polarised): 11 s on 4 vCPUs (Intel Xeon).", "r²SCAN+D4 relaxation, 2 runs (4 atoms): 13 s (288 k-points, 4 steps) and 24 s (64 k-points, 8 steps) on 4 vCPUs.", "r²SCAN+D4 single point with band energies, 3 runs (4 atoms, 72 k-points): from 3 s (bands at 11 k-points) to 5 s (bands at 48 k-points) on 4 vCPUs, summing to 13 s.", "Together these used 4.1 vCPU-minutes."]}}